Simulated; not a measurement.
{"material": "amorphous SiO₂/largely crystalline HfO₂ with an oxide layer of 75% Na and 25% In", "family": "dipole layers between amorphous silica and largely crystalline hafnia", "design": {"dopant": "In", "codopant": "Na", "share": 75}, "added_cations_1e14_per_cm2": {"In": 1.81, "Na": 5.44}, "method": "Learned potentials made this structure. NEP89 quenched the two films, and PET-MAD relaxed them, and then, with every mass set to 25 u, melted the middle of the stack at 5000 K, held it at 3200 K for 4.5 ps, cooled it to 1400 K in 9 ps and then to 100 K, and relaxed it. r²SCAN at 500 eV (PAW, Γ point, dipole correction) then relaxed it for up to 12 steps, towards 0.12 eV/Å. Atoms tagged 0 stayed where the potentials put them, and those tagged 2 moved as one body. The undoped stacks' and crystalline oxides' values were calculated beforehand in the DFT code, with the same PAW files. A threshold shift is the vacuum step of a blank, which is the same stack with a layer of HfO₂, less this stack's.", "check_against_measurements": "This method missed its check: for six elements, differences between mean shifts were 0.32 V off, where 0.25 was allowed and predicting no change gives 0.44. That supports a large change's direction, and not its size. The other quantities are unchecked. No measured shift was compared for In. No measured shift was compared for Na.", "limits": "There is no silicon channel, gate metal or fixed charge, and the layer was put at the interface by hand. The potentials have no explicit long-range electrostatics. PET-MAD's energies favour large dipoles more than r²SCAN's do, so it probably exaggerates differences between layers. The slab's free faces can set its gap. The melt's height is fixed by an assumed volume for each oxide, which the added thickness mostly repeats.", "note": "This is one small glass. Its step scatters from glass to glass by 0.6 to 1.2 V, depending on the layer, so only the mean of many is a prediction. A state's shares are as the DFT code divides it among the atoms, and another division would give other shares.", "zero_of_the_shifts": "The blank only adds HfO₂ to HfO₂, which should shift nothing, yet its vacuum step lies 0.26 ± 0.05 V from that of the stack with no layer, for an unknown cause. So the zero of these shifts is unsure by about that much, and those from the blank were mostly more negative than the measured ones.", "threshold_shift_of_all_cells_V": {"mean": -1.382, "standard_error": 0.087, "cells": 126, "mean_from_the_stack_with_no_layer": -1.115}, "r2SCAN": {"vacuum_step_hafnia_less_silica_eV": 1.59, "slab_gap_eV": 2.625, "highest_filled_state_shares": {"Si": 0.0, "O": 0.94, "Hf": 0.06, "Na": 0.0, "In": 0.0}, "lowest_empty_state_shares": {"Si": 0.21, "O": 0.66, "Hf": 0.0, "Na": 0.06, "In": 0.07}, "threshold_shift_V": -3.672, "largest_force_left_eV_per_angstrom": 0.605, "dopants": {"In": {"effective_coordination_number": 4.37, "oxygen_bond_angstrom": 2.062, "share_of_its_oxygens_on_Si": 0.67, "share_of_its_oxygens_on_Hf": 0.44}, "Na": {"effective_coordination_number": 4.21, "oxygen_bond_angstrom": 2.376, "share_of_its_oxygens_on_Si": 0.73, "share_of_its_oxygens_on_Hf": 0.42}}, "Si_O_Si_bridges": 41, "oxygens_on_one_Si": 14, "O_O_bonds": 0}, "structure_from_the_learned_potentials": {"cell_angstrom": [10.5, 10.5, 28.0], "elements": "Si Si Si O O Si O Si O O O O O Si O Si O Si O O O Si O O Si O O O O O Si Si Si O Si Si O Si O O O O Si O Si O O O O O Si Si O O O Si Si O O O Si O O Si O O O O O O O O Hf O O O Hf O O O O O O O O O O O Hf Hf O O O O Hf O Hf Hf Hf Hf Hf O O O O Hf O Hf O Hf Hf O O O O Hf O O Hf O Hf Hf Hf O O Hf Hf O Hf Hf O O O O Hf O O O O O O O O O O Na Na O O In Na O Na Na In Na O O", "tags": "10000010011110101010001000001111110011000001101000111111111011110110100012221221221222211111122111212121121212221121112221122111221221211122122111111111111111", "positions_angstrom": [[4.083, 1.648, 13.369], [4.351, 6.326, 8.646], [2.448, 8.462, 7.797], [2.838, 4.144, 5.957], [7.627, 9.33, 5.099], [5.653, 1.527, 7.546], [5.381, 0.488, 8.736], [7.677, 0.293, 5.794], [6.146, 0.677, 6.227], [9.68, 3.928, 9.948], [1.049, 1.131, 10.555], [3.911, 6.275, 10.164], [8.724, 8.072, 12.711], [7.079, 5.138, 5.899], [7.279, 9.388, 10.985], [1.261, 4.443, 6.207], [1.799, 3.629, 10.236], [0.442, 7.311, 6.148], [5.445, 7.248, 12.093], [1.574, 8.473, 6.414], [0.241, 3.421, 5.406], [9.214, 2.897, 5.722], [7.434, 3.482, 11.468], [8.537, 1.519, 5.063], [8.112, 7.9, 5.729], [5.745, 7.101, 8.488], [7.882, 7.853, 7.35], [10.353, 6.924, 7.599], [9.698, 2.297, 11.942], [9.706, 10.225, 11.681], [0.122, 7.373, 9.167], [9.983, 1.091, 10.907], [6.318, 3.811, 12.696], [1.42, 8.378, 9.075], [7.291, 6.694, 8.339], [4.309, 4.074, 6.636], [6.65, 8.787, 14.27], [8.251, 8.426, 14.283], [3.362, 9.729, 8.145], [4.557, 2.524, 6.948], [8.149, 4.062, 5.338], [8.451, 0.153, 7.211], [8.473, 1.536, 8.08], [0.662, 6.035, 9.902], [3.961, 0.041, 9.424], [7.405, 5.312, 7.491], [9.598, 8.235, 10.086], [3.285, 7.091, 7.711], [7.002, 2.208, 8.15], [9.685, 7.836, 5.295], [4.38, 6.108, 11.744], [9.072, 3.728, 11.485], [7.868, 6.355, 9.74], [3.347, 1.526, 9.654], [9.397, 4.884, 12.504], [10.1, 0.239, 15.528], [8.783, 8.947, 11.336], [9.041, 1.164, 9.547], [9.372, 1.488, 16.22], [4.376, 4.826, 8.07], [2.303, 2.156, 10.723], [5.462, 2.525, 13.153], [2.971, 2.176, 12.195], [0.652, 4.474, 9.438], [0.984, 4.418, 7.827], [4.122, 9.574, 10.654], [5.264, 4.724, 11.817], [9.368, 2.627, 7.32], [9.103, 9.671, 14.818], [7.318, 6.586, 5.165], [1.026, 5.926, 5.569], [5.529, 4.662, 5.71], [4.016, 9.954, 18.478], [3.776, 6.413, 21.114], [6.263, 1.166, 22.874], [3.776, 9.912, 21.116], [0.52, 9.935, 18.696], [6.306, 6.413, 20.917], [1.058, 6.409, 20.938], [3.769, 9.984, 16.438], [6.262, 4.664, 22.871], [3.464, 1.159, 22.934], [3.341, 1.902, 14.765], [8.703, 8.161, 22.937], [1.018, 4.659, 22.894], [6.263, 8.169, 22.867], [9.033, 2.906, 21.122], [9.876, 4.529, 19.1], [7.301, 9.372, 18.856], [2.238, 0.834, 16.158], [5.296, 6.931, 16.79], [1.475, 2.674, 16.786], [7.107, 4.559, 13.875], [6.305, 9.92, 20.913], [2.315, 6.41, 22.517], [2.37, 8.565, 18.632], [1.451, 6.83, 18.836], [9.221, 5.233, 14.576], [10.15, 1.158, 21.417], [5.112, 8.58, 15.732], [7.556, 9.911, 22.502], [0.819, 0.806, 14.606], [1.06, 9.911, 20.936], [8.966, 9.896, 18.178], [7.805, 2.305, 18.342], [2.315, 2.908, 22.517], [7.051, 4.93, 17.947], [10.148, 4.658, 21.42], [7.652, 7.4, 18.605], [7.556, 6.41, 22.504], [2.315, 9.91, 22.518], [9.032, 9.909, 21.12], [2.355, 0.585, 18.248], [5.067, 1.093, 19.26], [6.308, 2.909, 20.914], [3.021, 3.92, 17.064], [5.004, 4.664, 19.359], [0.619, 10.003, 16.624], [7.556, 2.907, 22.503], [3.463, 8.16, 22.933], [4.894, 4.662, 21.398], [5.823, 6.39, 18.658], [9.642, 2.615, 17.861], [1.06, 2.904, 20.935], [3.778, 2.911, 21.118], [8.974, 5.814, 17.929], [6.017, 2.953, 18.743], [0.632, 5.435, 14.474], [4.893, 8.164, 21.396], [4.895, 1.162, 21.397], [5.046, 8.256, 19.322], [1.019, 8.161, 22.894], [8.702, 4.657, 22.935], [9.169, 4.403, 16.398], [10.149, 8.16, 21.419], [10.377, 8.127, 19.418], [10.349, 1.3, 19.224], [4.757, 3.009, 17.213], [1.019, 1.162, 22.894], [8.705, 1.157, 22.936], [3.421, 4.77, 15.395], [9.033, 6.41, 21.125], [3.462, 4.662, 22.932], [2.654, 5.381, 18.286], [6.022, 9.643, 17.395], [1.364, 3.083, 14.122], [7.497, 6.307, 11.904], [0.187, 6.62, 17.346], [4.5, 0.108, 13.275], [5.573, 9.265, 12.241], [6.902, 9.368, 8.838], [8.509, 7.022, 15.047], [6.7, 4.153, 9.478], [5.814, 4.724, 15.798], [2.471, 6.311, 14.484], [2.353, 8.161, 11.313], [3.627, 7.946, 14.661], [2.968, 6.163, 12.465]]}, "structure_after_r2SCAN": {"cell_angstrom": [10.5, 10.5, 28.0], "elements": "Si Si Si O O Si O Si O O O O O Si O Si O Si O O O Si O O Si O O O O O Si Si Si O Si Si O Si O O O O Si O Si O O O O O Si Si O O O Si Si O O O Si O O Si O O O O O O O O Hf O O O Hf O O O O O O O O O O O Hf Hf O O O O Hf O Hf Hf Hf Hf Hf O O O O Hf O Hf O Hf Hf O O O O Hf O O Hf O Hf Hf Hf O O Hf Hf O Hf Hf O O O O Hf O O O O O O O O O O Na Na O O In Na O Na Na In Na O O", "tags": "10000010011110101010001000001111110011000001101000111111111011110110100012221221221222211111122111212121121212221121112221122111221221211122122111111111111111", "positions_angstrom": [[4.234, 1.907, 13.282], [4.351, 6.326, 8.646], [2.448, 8.462, 7.797], [2.838, 4.144, 5.957], [7.627, 9.33, 5.099], [5.653, 1.527, 7.546], [5.38, 0.493, 8.736], [7.677, 0.293, 5.794], [6.146, 0.677, 6.227], [9.762, 3.889, 9.982], [1.109, 1.272, 10.668], [3.825, 6.315, 10.121], [8.759, 8.1, 12.685], [7.079, 5.138, 5.899], [7.379, 9.474, 10.942], [1.261, 4.443, 6.207], [1.899, 3.729, 10.205], [0.442, 7.311, 6.148], [5.334, 7.499, 11.942], [1.574, 8.473, 6.414], [0.241, 3.421, 5.406], [9.214, 2.897, 5.722], [7.483, 3.708, 11.433], [8.537, 1.519, 5.063], [8.112, 7.9, 5.729], [5.745, 7.101, 8.488], [7.882, 7.853, 7.35], [10.353, 6.924, 7.599], [9.481, 2.182, 11.917], [9.905, 10.143, 11.568], [0.162, 7.384, 9.162], [10.03, 1.086, 10.895], [6.37, 4.114, 12.618], [1.401, 8.427, 9.038], [7.291, 6.694, 8.339], [4.309, 4.074, 6.636], [6.651, 9.074, 14.053], [8.238, 8.71, 14.199], [3.362, 9.729, 8.145], [4.557, 2.524, 6.948], [8.149, 4.062, 5.338], [8.451, 0.153, 7.211], [8.473, 1.536, 8.08], [0.67, 6.049, 9.888], [3.91, 0.123, 9.374], [7.405, 5.312, 7.491], [9.551, 8.19, 10.011], [3.285, 7.091, 7.711], [7.002, 2.208, 8.15], [9.685, 7.836, 5.295], [4.301, 6.296, 11.697], [9.128, 3.717, 11.523], [7.854, 6.335, 9.736], [3.217, 1.588, 9.35], [9.674, 4.754, 12.573], [10.006, 0.72, 15.157], [8.863, 8.949, 11.288], [9.13, 1.132, 9.494], [9.312, 2.0, 15.823], [4.376, 4.826, 8.07], [2.406, 2.246, 10.6], [5.595, 2.83, 13.19], [3.364, 2.245, 11.881], [0.691, 4.5, 9.447], [0.984, 4.418, 7.827], [4.049, 9.866, 10.739], [5.298, 4.958, 11.705], [9.368, 2.627, 7.32], [9.057, 10.07, 14.465], [7.318, 6.586, 5.165], [1.026, 5.926, 5.569], [5.529, 4.662, 5.71], [3.73, 10.411, 18.164], [3.472, 6.839, 20.702], [5.959, 1.593, 22.462], [3.472, 10.339, 20.704], [0.238, 10.384, 18.324], [6.001, 6.84, 20.505], [0.754, 6.835, 20.526], [3.514, 10.49, 16.138], [5.958, 5.091, 22.459], [3.159, 1.585, 22.522], [3.251, 2.281, 14.463], [8.399, 8.587, 22.525], [0.713, 5.086, 22.482], [5.959, 8.596, 22.455], [8.728, 3.332, 20.71], [9.574, 4.973, 18.753], [7.068, 9.819, 18.499], [2.058, 1.42, 15.908], [5.104, 7.5, 16.319], [1.448, 3.294, 16.585], [7.152, 5.031, 13.668], [6.001, 10.346, 20.501], [2.01, 6.836, 22.105], [2.047, 9.08, 18.278], [1.223, 7.32, 18.483], [9.29, 5.68, 14.416], [9.846, 1.584, 21.005], [4.951, 9.22, 15.378], [7.252, 10.337, 22.09], [0.752, 1.256, 14.247], [0.755, 10.337, 20.524], [8.699, 10.306, 17.73], [7.596, 2.721, 17.89], [2.01, 3.335, 22.105], [6.773, 5.383, 17.599], [9.843, 5.084, 21.008], [7.306, 7.854, 18.22], [7.251, 6.837, 22.092], [2.01, 10.336, 22.106], [8.728, 10.335, 20.708], [2.111, 1.088, 17.98], [4.828, 1.531, 18.889], [6.003, 3.335, 20.502], [3.023, 4.451, 17.047], [4.591, 5.012, 18.852], [0.48, 10.491, 16.283], [7.251, 3.334, 22.091], [3.159, 8.586, 22.521], [4.59, 5.089, 20.986], [5.437, 6.842, 18.198], [9.438, 3.121, 17.512], [0.756, 3.331, 20.523], [3.474, 3.338, 20.706], [8.695, 6.343, 17.616], [5.836, 3.344, 18.367], [0.642, 6.07, 14.372], [4.589, 8.59, 20.984], [4.591, 1.589, 20.985], [4.732, 8.674, 18.91], [0.714, 8.588, 22.482], [8.397, 5.084, 22.523], [9.015, 4.828, 16.14], [9.844, 8.587, 21.007], [10.059, 8.551, 18.999], [10.061, 1.722, 18.842], [4.605, 3.289, 16.83], [0.715, 1.588, 22.482], [8.401, 1.583, 22.524], [3.408, 5.077, 15.254], [8.729, 6.836, 20.713], [3.158, 5.088, 22.52], [2.725, 6.3, 17.714], [5.804, 10.145, 17.034], [1.696, 3.958, 13.873], [7.304, 6.535, 11.831], [-0.019, 6.984, 17.021], [4.735, 0.37, 13.353], [5.645, 9.482, 12.142], [6.966, 9.395, 8.82], [8.436, 7.406, 15.125], [6.712, 4.195, 9.468], [5.765, 4.988, 15.48], [2.547, 6.758, 14.571], [2.356, 9.143, 12.332], [3.407, 8.521, 14.297], [2.98, 6.252, 12.547]]}, "run_times": ["melt and quench of 2 cells with the learned potential PET-MAD, 64 runs (158 atoms): 2,750 to 7,012 s each on 4 vCPUs (AMD EPYC, Intel Xeon).", "r²SCAN relaxation, 126 runs (158 atoms): 117 to 786 s each on 16 vCPUs (AMD EPYC, Intel Xeon).", "HSE06 single point, 4 runs (158 atoms): 365 to 646 s each on 16 vCPUs (AMD EPYC)."]}